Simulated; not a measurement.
{"formula": "Ca2ZnRuO6", "space_group": "C2/m", "property": "Mössbauer parameters", "of": {"nucleus": "99Ru"}, "method": {"name": "r²SCAN", "program": "dft", "known_error": "In our tests its isomer shifts missed 11 measured ones by 0.06 mm/s on average, of a range of 1.9."}, "notes": ["The parameters are for atoms at rest. Velocities are for the γ ray of 89.4 keV. The coupling is eQVzz, for the excited level's tabulated quadrupole moment Q of +231 mb (Stone, IAEA, INDC(NDS)-0833, 2021).", "The hyperfine field rests on the calculated magnetic order, leaves out its orbital and dipolar parts, which can be as large, and isn't given as a value. In our tests on two oxides, with parallel spins, it was 0.9 and 2.9 times the measured one.", "The isomer shift is against Ru metal, from the density at the nucleus by a straight line that is fitted to the measured shifts of 11 sites. Four of those are complex ions, which we calculated in salts of our own choice. We haven't compared this nucleus's calculated couplings with measured ones.", "The gradients are those of the magnetic state, whose order, uneven filling of the orbitals or slight distortion can give a site a gradient or an asymmetry that the structure's symmetry forbids.", "The gradient at Ru depends on how its open d shell is filled, which spin–orbit coupling, left out here, can change. In our tests on four salts of Fe with nearly degenerate d orbitals, the splittings were mostly 1.6 to 3 times too large.", "The remaining notes are on the crystal's structure and ground state.", "Without a U, r²SCAN can turn an insulating oxide or halide with moments into a metal.", "r²SCAN can give a metal moments that are too large, or that the real one lacks, and can choose the wrong order."], "caution": "The crystal's structure or ground state is in some doubt; see the notes after the results.", "values": {"sites": {"Ru": {"isomer_shift_mm_per_s": 0.29, "quadrupole_coupling_mm_per_s": -0.23, "Vzz_1e21_V_per_m2": -3.03, "asymmetry": 0.29, "Vzz_axis": "at 58° to its shortest bond (to O)", "contact_hyperfine_field_T": null}}}, "structure": {"cell": {"a": 9.393, "b": 5.443, "c": 5.49, "beta": 125.05}, "sites": [["Ca", "4i", 0.2494, 0, 0.7319], ["Zn", "2a", 0, 0, 0], ["Ru", "2d", 0, 0.5, 0.5], ["O", "4i", 0.263, 0, 0.1643], ["O", "8j", 0.0555, 0.2551, 0.3159]], "relaxed_in": "r²SCAN", "starting_structure": "a calculated one from the Alexandria database"}, "ground_state": {"method": "r²SCAN", "program": "dft", "energy_above_hull_meV_per_atom": 45, "magnetic_order": "ferromagnetic"}, "notes_on_the_results": {"notes": ["At Ru the calculation gives a contact hyperfine field of −36.3 T, counted as positive along the crystal's net spin moment.", "By Löwdin's projections, Ru's d orbitals hold 5.91 electrons, and dxy + dx²−y² − (dxz + dyz)/2 − dz² is −0.04, with z along the axis of Vzz. These counts move charge from anions to cations, so they compare only between sites with like neighbours, and to about 0.03 electron. A positive imbalance makes Vzz more positive, but uneven p orbitals, which aren't counted, often outweigh it.", "The remaining notes are on the crystal's structure and ground state.", "The ground state leaves out spin–orbit coupling, which is strong on Ru, and can change or remove the moments, and with them the order and any gap."]}, "run_times": {"this_property": ["r²SCAN single point with electric field gradients, 2 runs (10 atoms, spin-polarised): 59 s (12×12×12 k-mesh) and 96 s (15×15×15 k-mesh) on 16 vCPUs (AMD EPYC).", "r²SCAN single point (10 atoms, 972 k-points, spin-polarised): 50 s on 16 vCPUs (AMD EPYC).", "Together these used 55 vCPU-minutes."]}}